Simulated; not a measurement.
{"formula": "Ba2BiFeO5", "space_group": "Cmc2_1", "property": "effective masses", "method": {"name": "r²SCAN+U without spin–orbit coupling or phonons, as the bare bands' conductivity masses, averaged over each edge's carriers at 300 K", "program": "The DFT code and BoltzTraP2 26.3.1"}, "notes": ["A carrier's mass is the harmonic mean over directions.", "The distance to the next band is the least at one k-point, among the states within 0.1 eV of the edge.", "The masses are averaged over magnetic domains.", "Spin–orbit coupling on its heavy atoms can change the masses markedly.", "The moments are held in their order, which a real crystal may have lost at 300 K. Another order, even of nearly the same energy, can halve or double a heavy mass.", "Values are capped at 50 mₑ. A heavier mass is only rough, and the interpolation's noise can make it far too light.", "These masses can depend strongly on the U, and with the same U two codes differed by a quarter in one of our tests. Real carriers in such a crystal may hop as small polarons, which are left out.", "The remaining notes are on the crystal's structure and ground state.", "In our tests on oxides, the gap in r²SCAN with a U missed measured ones by 0.5 eV on average, and was about as often too wide as too narrow.", "r²SCAN+U can choose the wrong magnetic order, or give one to a crystal that really has none."], "caution": "Some of these results are doubtful; see the notes after them.", "structure": {"cell": {"a": 3.574, "b": 14.567, "c": 12.075}, "sites": [["Ba", "4a", 0, 0.0902, 0], ["Ba", "4a", 0, 0.154, 0.3221], ["Bi", "4a", 0, 0.1973, 0.6031], ["Fe", "4a", 0, 0.4603, 0.2429], ["O", "4a", 0, 0.0099, 0.6876], ["O", "4a", 0, 0.2691, 0.9793], ["O", "4a", 0, 0.3303, 0.2367], ["O", "4a", 0, 0.3342, 0.6517], ["O", "4a", 0, 0.4907, 0.884]], "relaxed_in": "r²SCAN+U (U = 2.5 eV on Fe)", "starting_structure": "a calculated one from the Alexandria database"}, "values": {"electron_mass_mₑ": 19, "electron_masses_by_direction_mₑ": {"along a": 11, "along b": 20, "along c": "over 50"}, "electron_density_of_states_mass_mₑ": 11, "effective_density_of_conduction_states_at_300_K_per_cm3": 9.1e+20, "distance_to_the_next_conduction_band_of_its_spin_eV": 0.0, "hole_mass_mₑ": 5.6, "hole_masses_by_direction_mₑ": {"along a": 2.8, "along c": 7.4, "along b": 26}, "hole_density_of_states_mass_mₑ": 7.0, "effective_density_of_valence_states_at_300_K_per_cm3": 4.6e+20, "distance_to_the_next_valence_band_of_its_spin_eV": 0.0}, "ground_state": {"method": "r²SCAN+U", "program": "dft", "energy_above_hull_meV_per_atom": 80, "magnetic_order": "antiferromagnetic"}, "notes_on_the_results": {"notes": ["Electrons: 10.9 mₑ along a, 19.7 along b and 62 along c, with a harmonic mean of 18.9. Their density-of-states mass, with all bands and valleys, is 10.9 mₑ. Two bands of one spin meet at the edge, to within 5 meV.", "The magnetic cell is twice as large as the crystal's primitive cell. That folds the bands, so the next band can be the same one, brought from another wavevector."], "on_the_method": {"known_error": "We have no test on magnets or on bands as narrow as its electrons' and holes', whose masses depend strongly on the functional and the U, and whose real carriers often hop as small polarons."}}, "run_times": {"this_property": ["r²SCAN+U single point with band energies, 7 runs (36 atoms, 60 k-points, spin-polarised): from 83 s (bands at 33 k-points) to 7.0 min (bands at 160 k-points) on 16 vCPUs, summing to 34 min.", "BoltzTraP2, band interpolation and Boltzmann transport (36 atoms, 26 bands, 471 irreducible k-points): 5 s on 4 vCPUs (AMD EPYC).", "Together these used 9.2 vCPU-hours."]}}